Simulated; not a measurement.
{"formula": "Re2O7", "space_group": "P2_12_12_1", "property": "a calculation that gave no result", "of": "relaxed structure and ground state", "method": {"name": "r²SCAN", "program": "ABINIT 10.8.3", "in_general": "The crystal is relaxed with density functional theory in ABINIT, a plane-wave PAW code, using r²SCAN, a meta-GGA functional, with spin. DFT starts from a learned potential's guess (PET-MAD or PET-OMat) where that lies near the starting structure, and from the starting structure too where the guess goes far. A few collinear magnetic orders are tried wherever a moment survives, and the relaxation keeps the starting symmetry unless such an order lowers it. All this is at 0 K, for perfectly ordered crystals, without zero-point energy, spin–orbit coupling, a Hubbard U or long-range dispersion forces. ABINIT's PAW files are the JTH set, which was made with PBE."}, "notes": ["Its times may leave out other runs that it had begun."], "structure": {"relaxed_in": null, "starting_structure": "a measured one from the Crystallography Open Database", "before_relaxation": {"space_group": "P2_12_12_1", "cell": {"a": 5.448, "b": 12.508, "c": 15.196}, "sites": [["Re", "4a", 0.0629, 0.2326, 0.1363], ["Re", "4a", 0.0656, 0.4749, 0.8697], ["Re", "4a", 0.1745, 0.0262, 0.8573], ["Re", "4a", 0.192, 0.7803, 0.1365], ["O", "4a", 0.011, 0.2522, 0.2725], ["O", "4a", 0.013, 0.5006, 0.7349], ["O", "4a", 0.017, 0.2157, 0.0273], ["O", "4a", 0.019, 0.4482, 0.9747], ["O", "4a", 0.033, 0.7372, 0.0437], ["O", "4a", 0.037, 0.9853, 0.9504], ["O", "4a", 0.042, 0.2904, 0.65], ["O", "4a", 0.079, 0.052, 0.3421], ["O", "4a", 0.217, 0.0837, 0.6313], ["O", "4a", 0.231, 0.8386, 0.3622], ["O", "4a", 0.234, 0.4191, 0.3822], ["O", "4a", 0.238, 0.6261, 0.3375], ["O", "4a", 0.245, 0.8753, 0.6628], ["O", "4a", 0.25, 0.3394, 0.1359]]}}, "notes_on_the_results": {"notes": ["Our own script stopped ABINIT's run of band energies, because its log had been silent for 30 minutes. But ABINIT logs only the first k-point of such a run, so it was probably still working. That is listed as an error, though the stop was ours."]}, "run_times": {"this_calculation": ["The learned potential PET-MAD, first guess at the structure, which DFT may not use (72 atoms): 17 s on 4 vCPUs (Intel Xeon).", "ABINIT, r²SCAN single point (72 atoms, 6 k-points, spin-polarised, light settings): 68 min on 16 vCPUs (AMD EPYC).", "The learned potential PET-OMat, finite-difference Hessian to precondition DFT's relaxation, 2 runs (72 atoms): 21 to 28 s each on 4 vCPUs.", "ABINIT, r²SCAN relaxation, 2 runs (72 atoms): 3.3 h (20 k-points, 3 steps) and 7.3 h (6 k-points, 9 steps) on 16 vCPUs (AMD EPYC).", "ABINIT, r²SCAN single point with band energies, unfinished, 2 runs (72 atoms): 67 min (12 k-points) and 99 min (20 k-points) on 16 vCPUs (AMD EPYC).", "Together these used 233 vCPU-hours."]}}